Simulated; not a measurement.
{"formula": "WO2(TeO3)", "space_group": "Cc", "property": "elastic stiffness", "method": {"name": "r²SCAN, from the stresses under strains of about 1% with the atoms relaxed, at 0 K", "program": "dft", "known_error": "In our tests of r²SCAN on semiconductors and insulators without moments, the bulk modulus was typically 6% from the measured one (167 crystals), and the shear modulus 4%, mostly too high (57)."}, "notes": ["The constants are the independent ones, in Voigt's notation, with x along a and y in the plane of a and b.", "The first three moduli are a polycrystal's, as Hill's means of Reuss's and Voigt's bounds, and they give the sound speeds and the Debye temperature. The hydrostatic bulk modulus is a single crystal's, in the limit of zero pressure. The minimum conductivity is Cahill's estimate of what vibrations alone would carry in the same solid fully disordered, at high temperature, and isn't the crystal's.", "An elastically stable crystal can still have unstable vibrations.", "The values leave out spin–orbit coupling.", "The remaining notes are on the crystal's structure and ground state.", "The gap in r²SCAN is typically 20 to 30% too narrow, by our tests."], "values": {"bulk_modulus_GPa": 51.3, "shear_modulus_GPa": 33.2, "young_modulus_GPa": 82.0, "poisson_ratio": 0.23, "elastically_stable": true, "elastic_constants_GPa": {"C11": 60.2, "C12": 22.9, "C13": 50.6, "C22": 113, "C23": 10.9, "C33": 153, "C44": 46.5, "C55": 38.1, "C66": 23.6, "C15": -1.3, "C25": -10.3, "C35": -11.2, "C46": -11.1}, "density_g_per_cm3": 6.58, "hydrostatic_bulk_modulus_GPa": 47.7, "bulk_modulus_bounds_GPa": [47.7, 55.0], "shear_modulus_bounds_GPa": [28.7, 37.8], "universal_anisotropy_index": 1.7, "bulk_over_shear_modulus": 1.55, "young_moduli_along_x_y_z_GPa": [39.7, 100, 107], "linear_compressibilities_along_x_y_z_per_TPa": [12.4, 6.4, 2.17], "longitudinal_sound_speed_km_per_s": 3.81, "transverse_sound_speed_km_per_s": 2.25, "mean_sound_speed_km_per_s": 2.49, "debye_temperature_K": 307, "minimum_lattice_thermal_conductivity_W_per_m_K": 0.79}, "structure": {"cell": {"a": 8.432, "b": 6.628, "c": 7.568, "beta": 110.94}, "sites": [["W", "4a", 0, 0.0067, 0], ["Te", "4a", 0.0165, 0.4672, 0.7432], ["O", "4a", 0.0249, 0.2836, 0.5506], ["O", "4a", 0.2176, 0.0424, 0.0532], ["O", "4a", 0.2494, 0.446, 0.8841], ["O", "4a", 0.4468, 0.2216, 0.3912], ["O", "4a", 0.4859, 0.4298, 0.7228]], "relaxed_in": "r²SCAN", "starting_structure": "a calculated one from the Alexandria database"}, "ground_state": {"method": "r²SCAN", "program": "dft", "energy_above_hull_meV_per_atom": 47, "magnetic_order": "none"}, "run_times": {"this_property": ["r²SCAN relaxation in a fixed cell for the elastic constants, 9 runs (14 atoms, 120 k-points): from 14 s (4 steps) to 56 s (9 steps) on 16 vCPUs, summing to 5.2 min."]}}